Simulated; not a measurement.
{"formula": "SrCo2Ga", "space_group": "R-3m", "property": "plasma frequency and Fermi velocity", "method": {"name": "r²SCAN", "program": "The DFT code and BoltzTraP2 26.3.1", "known_error": "In our tests on 28 metals, its plasma frequencies missed the measured ones by 13% in the median and were mostly too high, most of all in the magnets Fe and FeSn, at 1.7 and 2.6 times the measured."}, "notes": ["BoltzTraP2 interpolated the bands from 8556 irreducible k-points. The sums over the Fermi surface are at 300 K, without spin–orbit coupling. The plasma frequency is Drude's, unscreened. All electrons are taken to have one mean free path λ, which isn't calculated. Correlations that make electrons heavier are left out.", "These are the figures of the magnetic order that is given, and can change much with that order.", "The remaining notes are on the crystal's structure and ground state.", "r²SCAN puts the magnetic metals Cr, Fe and Co too low in energy beside many of their compounds, so one that has been made can seem unstable, most of all where that element is among its competing phases.", "r²SCAN can give a metal moments that are too large, or that the real one lacks, and can choose the wrong order."], "structure": {"cell": {"a": 4.164, "c": 16.25}, "sites": [["Sr", "3a", 0, 0, 0], ["Co", "6c", 0, 0, 0.1785], ["Ga", "3b", 0, 0, 0.5]], "relaxed_in": "r²SCAN", "starting_structure": "a calculated one from the Alexandria database"}, "values": {"plasma_frequency_eV": 4.42, "rms_fermi_velocity_1e5_m_per_s": 6.61, "resistivity_times_mean_free_path_1e-16_ohm_m2": 18.3, "lowest_plasma_frequency_eV": 0.72, "highest_plasma_frequency_eV": 5.39, "resistivity_times_mean_free_path_along_best_axis_1e-16_ohm_m2": 12.4, "resistivity_times_mean_free_path_along_worst_axis_1e-16_ohm_m2": 425}, "ground_state": {"method": "r²SCAN", "program": "dft", "energy_above_hull_meV_per_atom": 112, "magnetic_order": "antiferromagnetic"}, "notes_on_the_results": {"notes": ["The plasma frequency is 5.39 eV in the ab plane and 0.72 along c, with a root mean square of 4.42. On their own k-mesh, these sums have 0.35 states per eV and atom at the Fermi level.", "The resistivity times λ is 12.4 × 10⁻¹⁶ Ω m² in the ab plane and 425 along c, with a harmonic mean of 18.3."]}, "run_times": {"this_property": ["r²SCAN single point with band energies, 25 runs (8 atoms, 1,352 k-points, spin-polarised): from 18 s (bands at 66 k-points) to 67 s (bands at 778 k-points) on 16 vCPUs, summing to 19 min.", "BoltzTraP2, band interpolation and Boltzmann transport, 5 runs (8 atoms, 8 bands): from 8 s (66 irreducible k-points) to 58 s (3,000 irreducible k-points) on 4 vCPUs (Intel Xeon), summing to 1.7 min.", "BoltzTraP2, band interpolation and Boltzmann transport (8 atoms, 8 bands, 8,556 irreducible k-points): 4.4 min on 32 vCPUs (Intel Xeon).", "Together these used 7.6 vCPU-hours."]}}